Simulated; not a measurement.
{"series": "The ions of Si(OH)₄₋ₙ(OMe)ₙ, in the gas", "what_changes": "the number of OH ligands that OMe replaces, n", "about": "These values are gathered from the members' own records, and the series may have further members that aren't given here. A pair of members is compared in the methods that have both. The methods disagree on it if two put it in opposite orders, each by more than any stated margin, and it's otherwise too close to tell if one is within that margin. Signs are counted likewise. A percentage is null where the mean size is within the margin. Agreement between methods doesn't show that they're right.", "quantities": [{"quantity": "the vertical ionisation energy, in eV", "methods_and_checks": ["Single points in PySCF, in a triple-zeta basis with diffuse functions (quadruple zeta for CCSD(T)), on ωB97X-D3(BJ) structures, with a shared spin–orbit shift and, unless the value is vertical, zero-point energy. A member may never have been made. The check that follows covers only the members that are marked as within it. On 58 measured vertical ionisation energies of main-group molecules (all closed-shell, and mostly halides, hydrides and organics), ωB97M-V is off by a mean of 0.14 eV (1.3%), which passes the limit of 3% that was set beforehand, as do its trends."], "members": [{"member": "Si(OH)4", "note": "ωB97M-V is 0.36 eV from CCSD(T) for this value, so the main value is unsure.", "ωB97M-V": 11.82, "PBE0-D3(BJ)": 11.38, "r²SCAN-D4": 10.93, "B2GP-PLYP-D3(BJ)": 11.8, "CCSD(T)": 12.19}, {"member": "Si(OH)3(OMe)", "ωB97M-V": 10.91, "PBE0-D3(BJ)": 10.64, "r²SCAN-D4": 10.27, "B2GP-PLYP-D3(BJ)": 11.06, "CCSD(T)": 11.14}, {"member": "Si(OH)2(OMe)2", "ωB97M-V": 10.69, "PBE0-D3(BJ)": 10.24, "r²SCAN-D4": 9.84, "B2GP-PLYP-D3(BJ)": 10.66, "CCSD(T)": 10.96}, {"member": "Si(OH)(OMe)3", "ωB97M-V": 10.53, "PBE0-D3(BJ)": 10.03, "r²SCAN-D4": 9.58, "B2GP-PLYP-D3(BJ)": 10.53, "CCSD(T)": 10.78}, {"member": "Si(OMe)4", "ωB97M-V": 10.44, "PBE0-D3(BJ)": 9.88, "r²SCAN-D4": 9.4, "B2GP-PLYP-D3(BJ)": 10.26, "CCSD(T)": 10.69}], "agreement": {"margin": 0.05, "all methods": {"on_each_member's_sign": {"agree": 5, "disagree": 0}, "on_each_pair's_order": {"agree": 10, "disagree": 0}}, "PBE0-D3(BJ) against ωB97M-V": {"on_each_member's_sign": {"agree": 5, "disagree": 0}, "on_each_pair's_order": {"agree": 10, "disagree": 0}, "mean_difference": -0.444, "mean_absolute_difference_as_percent_of_the_mean_size": 4.1, "mean_absolute_difference_in_changes_between_members_as_percent_of_their_mean_size": 20.4}, "r²SCAN-D4 against ωB97M-V": {"on_each_member's_sign": {"agree": 5, "disagree": 0}, "on_each_pair's_order": {"agree": 10, "disagree": 0}, "mean_difference": -0.874, "mean_absolute_difference_as_percent_of_the_mean_size": 8.0, "mean_absolute_difference_in_changes_between_members_as_percent_of_their_mean_size": 28.7}, "B2GP-PLYP-D3(BJ) against ωB97M-V": {"on_each_member's_sign": {"agree": 5, "disagree": 0}, "on_each_pair's_order": {"agree": 10, "disagree": 0}, "mean_difference": -0.016, "mean_absolute_difference_as_percent_of_the_mean_size": 0.7, "mean_absolute_difference_in_changes_between_members_as_percent_of_their_mean_size": 22.0}, "CCSD(T) against ωB97M-V": {"on_each_member's_sign": {"agree": 5, "disagree": 0}, "on_each_pair's_order": {"agree": 10, "disagree": 0}, "mean_difference": 0.274, "mean_absolute_difference_as_percent_of_the_mean_size": 2.5, "mean_absolute_difference_in_changes_between_members_as_percent_of_their_mean_size": 9.6}}}, {"quantity": "the adiabatic ionisation energy, in eV", "methods_and_checks": ["Single points in PySCF, in a triple-zeta basis with diffuse functions (quadruple zeta for CCSD(T)), on ωB97X-D3(BJ) structures, with a shared spin–orbit shift and, unless the value is vertical, zero-point energy. A member may never have been made. Each ion has the lowest form that any start reached. Other isomers weren't searched for, and may lie lower. The check that follows covers only the members that are marked as within it. On 34 measured adiabatic ionisation energies of main-group molecules (mostly small hydrides, halides and alkyls, and none of Ga, In, Sn or Zn), ωB97M-V is off by a mean of 0.16 eV (1.6%), which passes the limit of 3% that was set beforehand, as do its trends."], "members": [{"member": "Si(OH)4", "ωB97M-V": 10.94, "PBE0-D3(BJ)": 10.71, "r²SCAN-D4": 10.52, "B2GP-PLYP-D3(BJ)": 11.01, "CCSD(T)": 11.19}, {"member": "Si(OH)3(OMe)", "ωB97M-V": 9.91, "PBE0-D3(BJ)": 9.73, "r²SCAN-D4": 9.58, "B2GP-PLYP-D3(BJ)": 10.02, "CCSD(T)": 10.12}, {"member": "Si(OH)2(OMe)2", "ωB97M-V": 9.78, "PBE0-D3(BJ)": 9.52, "r²SCAN-D4": 9.26, "B2GP-PLYP-D3(BJ)": 9.89, "CCSD(T)": 9.99}, {"member": "Si(OH)(OMe)3", "ωB97M-V": 9.69, "PBE0-D3(BJ)": 9.42, "r²SCAN-D4": 9.17, "B2GP-PLYP-D3(BJ)": 9.78, "CCSD(T)": 9.88}, {"member": "Si(OMe)4", "ωB97M-V": 9.63, "PBE0-D3(BJ)": 9.3, "r²SCAN-D4": 9.02, "B2GP-PLYP-D3(BJ)": 9.6, "CCSD(T)": 9.82}], "agreement": {"margin": 0.05, "all methods": {"on_each_member's_sign": {"agree": 5, "disagree": 0}, "on_each_pair's_order": {"agree": 10, "disagree": 0}}, "PBE0-D3(BJ) against ωB97M-V": {"on_each_member's_sign": {"agree": 5, "disagree": 0}, "on_each_pair's_order": {"agree": 10, "disagree": 0}, "mean_difference": -0.254, "mean_absolute_difference_as_percent_of_the_mean_size": 2.5, "mean_absolute_difference_in_changes_between_members_as_percent_of_their_mean_size": 12.0}, "r²SCAN-D4 against ωB97M-V": {"on_each_member's_sign": {"agree": 5, "disagree": 0}, "on_each_pair's_order": {"agree": 10, "disagree": 0}, "mean_difference": -0.48, "mean_absolute_difference_as_percent_of_the_mean_size": 4.8, "mean_absolute_difference_in_changes_between_members_as_percent_of_their_mean_size": 23.2}, "B2GP-PLYP-D3(BJ) against ωB97M-V": {"on_each_member's_sign": {"agree": 5, "disagree": 0}, "on_each_pair's_order": {"agree": 10, "disagree": 0}, "mean_difference": 0.07, "mean_absolute_difference_as_percent_of_the_mean_size": 0.8, "mean_absolute_difference_in_changes_between_members_as_percent_of_their_mean_size": 11.3}, "CCSD(T) against ωB97M-V": {"on_each_member's_sign": {"agree": 5, "disagree": 0}, "on_each_pair's_order": {"agree": 10, "disagree": 0}, "mean_difference": 0.21, "mean_absolute_difference_as_percent_of_the_mean_size": 2.1, "mean_absolute_difference_in_changes_between_members_as_percent_of_their_mean_size": 4.9}}}, {"quantity": "the peak of the total cross section for ionisation by electrons, in Å²", "methods_and_checks": ["The binary-encounter-Bethe (BEB) model, on PySCF's Hartree–Fock orbitals with its threshold moved to DFT's ionisation energy, or on G₀W₀'s levels from ωB97X-D3(BJ). Both have core potentials beyond Ne. On 13 measured peak cross sections of main-group molecules (etchants, CO2 and halides of Si, Ga, Ge and Sn), BEB on Hartree–Fock's levels is off by a mean of 1.54 Å² (20.6%), and it misses the limits that were set beforehand (20% in values, 50% in their differences, and 85% of those with the right sign). On those 13, BEB on G₀W₀'s levels is off by 22.7%, and misses the limits too. On 7 more (alcohols, oxides of nitrogen and C2H2), which are too few to judge, the two are off by 12.5% and 20.6%, or 16.1% and 19.5% with a rough value for SiMe4."], "members": [{"member": "Si(OH)4", "BEB on Hartree–Fock's levels": 9.26, "BEB on G₀W₀'s levels": 10.3}, {"member": "Si(OH)3(OMe)", "BEB on Hartree–Fock's levels": 11.5, "BEB on G₀W₀'s levels": 13.1}, {"member": "Si(OH)2(OMe)2", "BEB on Hartree–Fock's levels": 13.9, "BEB on G₀W₀'s levels": 15.9}, {"member": "Si(OH)(OMe)3", "BEB on Hartree–Fock's levels": 16.7, "BEB on G₀W₀'s levels": 18.7}, {"member": "Si(OMe)4", "BEB on Hartree–Fock's levels": 19.1, "BEB on G₀W₀'s levels": 21.5}], "agreement": {"BEB on G₀W₀'s levels against BEB on Hartree–Fock's levels": {"on_each_member's_sign": {"agree": 5, "disagree": 0}, "on_each_pair's_order": {"agree": 10, "disagree": 0}, "mean_difference": 1.81, "mean_absolute_difference_as_percent_of_the_mean_size": 12.8, "mean_absolute_difference_in_changes_between_members_as_percent_of_their_mean_size": 12.5}}}, {"quantity": "the mean static electronic polarisability, in Å³", "methods_and_checks": ["ωB97M-V without its VV10 term, in PySCF, with all electrons in x2c-TZVPPall and diffuse functions. The polarisability is the electronic part alone, from the dipole in small static fields. The check that follows covers only the members that are marked as within it. On 16 measured polarisabilities (of hydrides, halides, three metallocenes and OsO4), ωB97M-V is off by a mean of 0.31 Å³ (3.6%), which passes the limit of 6% that was set beforehand, as do its trends."], "members": [{"member": "Si(OH)4", "ωB97M-V": 5.89}, {"member": "Si(OH)3(OMe)", "ωB97M-V": 7.66}, {"member": "Si(OH)2(OMe)2", "ωB97M-V": 9.51}, {"member": "Si(OH)(OMe)3", "ωB97M-V": 11.3}, {"member": "Si(OMe)4", "ωB97M-V": 13.1}]}]}